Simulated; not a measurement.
{"material": "amorphous SiO₂/largely crystalline HfO₂ with an oxide layer of 75% Pb and 25% Sr", "family": "dipole layers between amorphous silica and largely crystalline hafnia", "design": {"dopant": "Pb", "codopant": "Sr", "share": 25}, "added_cations_1e14_per_cm2": {"Pb": 5.44, "Sr": 1.81}, "method": "Learned potentials made this structure. NEP89 quenched the two films, and PET-MAD relaxed them, and then, with every mass set to 25 u, melted the middle of the stack at 5000 K, held it at 3200 K for 4.5 ps, cooled it to 1400 K in 9 ps and then to 100 K, and relaxed it. r²SCAN at 500 eV (PAW, Γ point, dipole correction) then relaxed it for up to 12 steps, towards 0.12 eV/Å. Atoms tagged 0 stayed where the potentials put them, and those tagged 2 moved as one body. The undoped stacks' and crystalline oxides' values were calculated beforehand in the DFT code, with the same PAW files. A threshold shift is the vacuum step of a blank, which is the same stack with a layer of HfO₂, less this stack's.", "check_against_measurements": "This method missed its check: for six elements, differences between mean shifts were 0.32 V off, where 0.25 was allowed and predicting no change gives 0.44. That supports a large change's direction, and not its size. The other quantities are unchecked. No measured shift was compared for Pb. Measured with Sr alone, in other stacks: the most negative of five caps of unknown dose (Kirsch et al., Applied Physics Letters, 2008), whose shifts were 0.25 to 0.6 V in size (Sivasubramani et al., VLSI Symposium 2007).", "limits": "There is no silicon channel, gate metal or fixed charge, and the layer was put at the interface by hand. The potentials have no explicit long-range electrostatics. PET-MAD's energies favour large dipoles more than r²SCAN's do, so it probably exaggerates differences between layers. The slab's free faces can set its gap. The melt's height is fixed by an assumed volume for each oxide, which the added thickness mostly repeats.", "note": "This is one small glass. Its step scatters from glass to glass by 0.6 to 1.2 V, depending on the layer, so only the mean of many is a prediction. A state's shares are as the DFT code divides it among the atoms, and another division would give other shares.", "zero_of_the_shifts": "The blank only adds HfO₂ to HfO₂, which should shift nothing, yet its vacuum step lies 0.26 ± 0.05 V from that of the stack with no layer, for an unknown cause. So the zero of these shifts is unsure by about that much, and those from the blank were mostly more negative than the measured ones.", "threshold_shift_of_all_cells_V": {"mean": -1.01, "standard_error": 0.082, "cells": 128, "mean_from_the_stack_with_no_layer": -0.745}, "r2SCAN": {"vacuum_step_hafnia_less_silica_eV": -1.745, "slab_gap_eV": 3.642, "highest_filled_state_shares": {"O": 0.74, "Si": 0.03, "Hf": 0.01, "Pb": 0.22, "Sr": 0.0}, "lowest_empty_state_shares": {"O": 0.39, "Si": 0.0, "Hf": 0.58, "Pb": 0.02, "Sr": 0.0}, "threshold_shift_V": 0.829, "largest_force_left_eV_per_angstrom": 0.112, "dopants": {"Pb": {"effective_coordination_number": 3.64, "oxygen_bond_angstrom": 2.378, "share_of_its_oxygens_on_Si": 0.59, "share_of_its_oxygens_on_Hf": 0.53}, "Sr": {"effective_coordination_number": 5.94, "oxygen_bond_angstrom": 2.592, "share_of_its_oxygens_on_Si": 0.58, "share_of_its_oxygens_on_Hf": 0.5}}, "Si_O_Si_bridges": 40, "oxygens_on_one_Si": 16, "O_O_bonds": 0}, "structure_from_the_learned_potentials": {"cell_angstrom": [10.5, 10.5, 30.0], "elements": "O O O O O O O O O O Si O O Si O Si O Si Si Si O O Si O Si Si O O O O O O O O O Si Si Si Si O O O O Si Si Si Si O O O O O O Si O Si Si Si O Si Si O O O Si O O O O O O O O O Hf O O Hf O O O O Hf Hf O Hf Hf O O O O O O O Hf Hf Hf O O O Hf O O O O Hf O O O O O Hf Hf O O O O Hf O O O Hf Hf O O Hf Hf O O O Hf O Hf O O Hf Hf O Hf O Hf O O O Pb O O O O Sr Pb O Pb Sr Pb O Pb Pb O O", "tags": "1111110101100110011011001100011111101000000011001010110101000101010000002122121222221111211211111221122111122212122222112121221122222111112122111111111111111111", "positions_angstrom": [[1.561, 6.18, 19.188], [3.672, 8.663, 14.196], [8.287, 9.446, 10.106], [0.142, 10.257, 10.952], [10.263, 4.044, 10.617], [8.413, 6.288, 14.713], [4.453, 9.65, 6.946], [9.771, 0.515, 13.287], [8.537, 1.467, 6.498], [9.424, 6.336, 11.335], [2.994, 5.407, 11.695], [7.376, 3.233, 5.185], [0.946, 4.693, 7.187], [2.513, 7.493, 19.33], [5.978, 0.02, 10.749], [6.876, 3.673, 9.108], [5.668, 2.308, 6.71], [6.959, 9.21, 11.041], [1.174, 3.241, 10.648], [7.638, 4.477, 6.226], [7.666, 4.608, 10.183], [6.954, 2.126, 9.615], [7.037, 1.801, 5.97], [3.736, 7.984, 9.005], [9.568, 2.328, 16.126], [9.744, 10.016, 9.663], [4.227, 7.091, 6.599], [0.634, 2.072, 6.778], [2.06, 8.692, 7.08], [1.592, 6.231, 11.487], [2.548, 3.93, 11.157], [3.423, 5.278, 13.221], [7.392, 9.164, 12.593], [0.928, 2.052, 11.714], [0.08, 5.209, 13.515], [10.15, 5.696, 7.21], [0.224, 6.389, 12.346], [1.544, 3.213, 7.516], [5.978, 0.838, 9.357], [6.539, 0.26, 5.593], [0.088, 8.867, 8.912], [5.784, 6.479, 8.575], [7.687, 3.846, 7.724], [4.573, 2.698, 7.836], [2.734, 9.959, 14.241], [4.901, 7.121, 9.787], [0.469, 8.68, 7.33], [9.09, 5.178, 6.085], [6.007, 7.947, 10.65], [5.279, 3.87, 8.75], [1.851, 10.45, 12.967], [10.352, 9.984, 6.554], [4.158, 6.058, 10.741], [0.521, 0.577, 12.269], [9.738, 0.863, 8.685], [9.724, 5.372, 14.956], [5.798, 6.813, 6.968], [9.207, 5.194, 10.192], [4.536, 1.378, 8.792], [9.944, 0.983, 7.084], [3.575, 8.362, 7.416], [0.448, 7.761, 13.136], [6.461, 5.6, 6.139], [0.58, 1.717, 15.936], [6.073, 9.755, 6.809], [8.103, 0.098, 19.227], [9.519, 5.755, 8.704], [6.605, 8.215, 6.657], [3.15, 3.108, 7.175], [6.627, 10.364, 8.225], [1.504, 2.949, 9.104], [10.481, 7.232, 6.813], [4.595, 1.464, 22.998], [0.887, 0.695, 19.243], [1.093, 8.186, 24.388], [1.09, 9.44, 22.804], [7.635, 2.626, 20.003], [6.342, 5.601, 23.287], [9.402, 2.298, 17.75], [1.095, 6.714, 23.0], [6.341, 4.226, 24.757], [8.089, 9.442, 22.805], [9.842, 5.603, 23.287], [4.594, 2.934, 24.389], [5.016, 5.011, 18.823], [1.146, 4.723, 20.628], [9.527, 1.655, 19.595], [10.103, 3.381, 20.297], [8.092, 6.717, 22.997], [9.838, 5.626, 21.187], [4.131, 7.58, 19.048], [1.096, 4.188, 22.808], [6.354, 8.004, 20.453], [6.349, 0.002, 21.176], [1.103, 0.12, 17.042], [0.942, 9.532, 20.608], [2.977, 1.404, 19.504], [2.844, 1.786, 24.815], [2.842, 4.227, 24.766], [9.409, 3.8, 15.447], [8.195, 4.539, 20.568], [9.838, 1.788, 24.815], [2.844, 7.038, 24.815], [6.311, 5.129, 21.179], [3.257, 4.38, 15.959], [6.188, 6.784, 18.529], [2.588, 8.147, 20.859], [6.342, 9.478, 24.763], [8.093, 1.469, 22.989], [4.593, 6.716, 22.996], [2.878, 0.988, 17.583], [9.84, 0.352, 23.288], [4.508, 4.314, 20.58], [6.341, 7.035, 24.814], [9.842, 7.037, 24.813], [4.599, 9.441, 22.802], [4.59, 4.189, 22.806], [2.842, 0.352, 23.287], [2.736, 0.201, 21.137], [1.656, 8.726, 18.628], [1.092, 1.464, 23.004], [4.594, 9.011, 20.722], [4.594, 8.185, 24.387], [9.779, 0.246, 21.199], [2.843, 9.479, 24.756], [8.092, 2.936, 24.384], [6.27, 1.168, 19.472], [7.876, 5.695, 18.975], [8.093, 4.194, 22.802], [6.347, 1.785, 24.812], [8.092, 8.186, 24.388], [9.841, 4.229, 24.759], [6.345, 0.349, 23.287], [2.97, 5.445, 21.236], [8.455, 1.234, 15.658], [7.851, 10.108, 17.005], [8.052, 9.156, 20.688], [4.773, 2.392, 20.018], [1.092, 2.937, 24.392], [2.406, 3.28, 19.941], [2.843, 5.599, 23.292], [9.838, 9.479, 24.76], [9.818, 8.337, 20.296], [5.735, 6.481, 16.62], [6.339, 7.342, 14.425], [0.193, 6.141, 15.996], [1.632, 9.533, 15.465], [7.435, 8.338, 17.985], [4.567, 10.387, 19.327], [2.447, 6.616, 14.956], [9.641, 8.79, 14.437], [6.298, 0.878, 17.509], [5.265, 4.198, 16.641], [9.838, 7.177, 18.035], [7.47, 0.781, 13.559], [9.832, 9.68, 17.187], [4.578, 9.987, 16.515], [2.504, 3.027, 14.423], [3.595, 0.747, 14.802], [6.878, 9.48, 15.372]]}, "structure_after_r2SCAN": {"cell_angstrom": [10.5, 10.5, 30.0], "elements": "O O O O O O O O O O Si O O Si O Si O Si Si Si O O Si O Si Si O O O O O O O O O Si Si Si Si O O O O Si Si Si Si O O O O O O Si O Si Si Si O Si Si O O O Si O O O O O O O O O Hf O O Hf O O O O Hf Hf O Hf Hf O O O O O O O Hf Hf Hf O O O Hf O O O O Hf O O O O O Hf Hf O O O O Hf O O O Hf Hf O O Hf Hf O O O Hf O Hf O O Hf Hf O Hf O Hf O O O Pb O O O O Sr Pb O Pb Sr Pb O Pb Pb O O", "tags": "1111110101100110011011001100011111101000000011001010110101000101010000002122121222221111211211111221122111122212122222112121221122222111112122111111111111111111", "positions_angstrom": [[1.134, 7.264, 19.09], [3.518, 9.136, 14.272], [8.33, 9.501, 10.172], [0.201, 10.41, 10.923], [10.233, 4.138, 10.621], [8.197, 6.906, 14.414], [4.453, 9.65, 6.946], [9.54, 0.912, 13.07], [8.537, 1.467, 6.498], [9.321, 6.463, 11.255], [2.858, 5.692, 11.672], [7.376, 3.233, 5.185], [0.946, 4.693, 7.187], [2.095, 8.567, 19.28], [5.957, 0.048, 10.754], [6.876, 3.673, 9.108], [5.668, 2.308, 6.71], [6.976, 9.279, 11.055], [1.165, 3.388, 10.614], [7.638, 4.477, 6.226], [7.638, 4.624, 10.189], [6.961, 2.125, 9.61], [7.037, 1.801, 5.97], [3.736, 7.984, 9.005], [9.237, 3.04, 15.947], [9.786, 10.047, 9.68], [4.227, 7.091, 6.599], [0.634, 2.072, 6.778], [2.06, 8.692, 7.08], [1.495, 6.568, 11.432], [2.454, 4.222, 11.108], [3.182, 5.634, 13.237], [7.319, 9.38, 12.632], [0.989, 2.232, 11.704], [0.029, 5.758, 13.562], [10.15, 5.696, 7.21], [0.097, 6.778, 12.239], [1.544, 3.213, 7.516], [5.978, 0.838, 9.357], [6.539, 0.26, 5.593], [0.088, 8.867, 8.912], [5.784, 6.479, 8.575], [7.687, 3.846, 7.724], [4.573, 2.698, 7.836], [2.61, 10.469, 14.324], [4.931, 7.175, 9.788], [0.469, 8.68, 7.33], [9.09, 5.178, 6.085], [6.06, 8.001, 10.633], [5.279, 3.87, 8.75], [1.636, 10.701, 13.076], [10.352, 9.984, 6.554], [4.145, 6.213, 10.81], [0.408, 0.816, 12.23], [9.738, 0.863, 8.685], [9.471, 6.032, 14.856], [5.798, 6.813, 6.968], [9.158, 5.255, 10.188], [4.536, 1.378, 8.792], [9.944, 0.983, 7.084], [3.575, 8.362, 7.416], [0.138, 8.235, 12.878], [6.461, 5.6, 6.139], [0.23, 2.41, 15.8], [6.073, 9.755, 6.809], [7.718, 1.2, 19.126], [9.519, 5.755, 8.704], [6.605, 8.215, 6.657], [3.15, 3.108, 7.175], [6.627, 10.364, 8.225], [1.504, 2.949, 9.104], [10.481, 7.232, 6.813], [4.155, 2.603, 22.889], [0.489, 1.74, 19.116], [0.653, 9.324, 24.278], [0.65, 10.578, 22.695], [7.248, 3.697, 19.894], [5.902, 6.74, 23.178], [8.949, 3.046, 17.549], [0.655, 7.853, 22.891], [5.901, 5.365, 24.648], [7.649, 10.58, 22.696], [9.402, 6.742, 23.178], [4.154, 4.073, 24.28], [4.557, 6.097, 18.768], [0.717, 5.802, 20.517], [9.142, 2.721, 19.46], [9.69, 4.541, 19.964], [7.652, 7.856, 22.888], [9.41, 6.693, 21.094], [3.706, 8.668, 18.998], [0.656, 5.327, 22.698], [5.864, 9.063, 20.509], [5.934, 1.115, 21.055], [0.777, 0.872, 16.987], [0.498, 10.631, 20.53], [2.57, 2.472, 19.366], [2.404, 2.925, 24.706], [2.402, 5.366, 24.657], [9.084, 4.514, 15.332], [7.769, 5.594, 20.479], [9.398, 2.926, 24.706], [2.404, 8.177, 24.706], [5.873, 6.222, 21.067], [3.051, 5.141, 15.982], [5.771, 7.833, 18.571], [2.141, 9.24, 20.798], [5.902, 10.617, 24.654], [7.653, 2.608, 22.88], [4.153, 7.855, 22.887], [2.507, 1.934, 17.46], [9.4, 1.49, 23.179], [4.048, 5.37, 20.494], [5.901, 8.174, 24.705], [9.402, 8.176, 24.704], [4.159, 10.579, 22.693], [4.15, 5.328, 22.697], [2.402, 1.491, 23.178], [2.326, 1.312, 21.028], [1.244, 9.796, 18.569], [0.652, 2.603, 22.895], [4.141, 10.119, 20.659], [4.154, 9.324, 24.278], [9.385, 1.392, 21.096], [2.403, 10.617, 24.647], [7.652, 4.074, 24.274], [5.884, 2.256, 19.336], [7.466, 6.736, 18.898], [7.653, 5.332, 22.692], [5.907, 2.923, 24.703], [7.652, 9.325, 24.279], [9.401, 5.368, 24.65], [5.905, 1.488, 23.178], [2.534, 6.563, 21.127], [8.103, 2.006, 15.413], [7.51, 11.077, 16.907], [7.581, 10.21, 20.498], [4.371, 3.494, 19.796], [0.652, 4.076, 24.282], [2.007, 4.337, 19.93], [2.403, 6.738, 23.183], [9.398, 10.618, 24.651], [9.397, 9.434, 20.229], [5.452, 7.516, 16.668], [5.801, 8.218, 14.399], [-0.176, 6.88, 15.948], [1.604, 10.183, 15.648], [7.067, 9.439, 18.227], [4.165, 11.473, 19.237], [2.098, 7.174, 14.884], [9.201, 9.056, 14.258], [5.928, 1.874, 17.379], [5.059, 5.179, 16.683], [9.429, 8.122, 17.951], [7.336, 1.26, 13.33], [9.448, 10.529, 17.082], [4.225, 10.881, 16.687], [2.373, 3.674, 14.462], [3.486, 1.295, 14.704], [6.648, 10.2, 15.36]]}, "run_times": ["melt and quench of 2 cells with the learned potential PET-MAD, 64 runs (160 atoms): 2,044 to 4,398 s each on 4 vCPUs (AMD EPYC, Intel Xeon).", "r²SCAN relaxation, 128 runs (160 atoms): 132 to 1,260 s each on 16 vCPUs (AMD EPYC, Intel Xeon).", "HSE06 single point, 4 runs (160 atoms): 402 to 963 s each on 16 vCPUs (AMD EPYC, Intel Xeon)."]}